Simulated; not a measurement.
{"formula": "Ti2TaPt9", "space_group": "P4/mmm", "property": "altermagnetism and spin splitting", "method": {"name": "r²SCAN", "program": "dft", "known_error": "Its classing of a given order agreed with a second analysis for all 137 antiferromagnets in our tests, so it is as sure as the calculated order and structure."}, "notes": ["The values leave out spin–orbit coupling."], "caution": "The crystal's structure or ground state is in some doubt; see the notes after the results.", "structure": {"cell": {"a": 3.941, "c": 11.807}, "sites": [["Ti", "2g", 0, 0, 0.3378], ["Ta", "1a", 0, 0, 0], ["Pt", "1c", 0.5, 0.5, 0], ["Pt", "2e", 0, 0.5, 0.5], ["Pt", "2h", 0.5, 0.5, 0.3333], ["Pt", "4i", 0, 0.5, 0.1668]], "relaxed_in": "r²SCAN", "starting_structure": "a calculated one from the Alexandria database"}, "values": {"is_altermagnet": false, "largest_spin_moment_within_a_sphere_μB": 0.28}, "ground_state": {"method": "r²SCAN", "program": "dft", "energy_above_hull_meV_per_atom": 54, "magnetic_order": "antiferromagnetic", "kind_of_order_is_decided_in_this_method": false}, "notes_on_the_results": {"notes": ["In the calculated order, spins are opposed in all of the Ti–Ti pairs at 3.83 Å and in all at 3.94 Å. The real crystal's pattern can be another.", "It isn't an altermagnet, since a translation takes one spin's atoms to the other's, which makes the two spins' bands the same at every k-point. None of the orders that were searched is one.", "The remaining notes are on the crystal's structure and ground state.", "The magnetic order is undecided, since the lowest states are too close to rank with confidence. DFT often gives a metal weak moments that the real one lacks, so this one's may not be real."]}}